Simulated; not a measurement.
{"step": "Al(Me-amd)(C2H5)2* → Al(C2H5)2* + Me-amd*", "abbreviations": {"Me-amd": "N,N'-dimethylacetamidinate, C4H9N2"}, "face": "Al₃Sc(111)", "about": "Part of a network of reactions for the thermal atomic layer deposition of Al3Sc on itself. The slab was cut from the crystal at rev-vdW-DF2's lattice (a = 4.094 Å), and is 7.3 Å thick, with its lowest 50% of atoms held and Al and Sc outermost. In rev-vdW-DF2 it had the lowest surface energy of 9 endings of 5 low-index faces that aren't polar, each in its smallest cell, at chemical potentials midway between those of the film's equilibria with its two neighbouring solids. In rev-vdW-DF2's tests of this slab with Cl, CO and an adatom, a finer k-mesh than the energies' moved an energy of adsorption by up to 0.03 eV (2.3%), a wider cell (where the site was the same) by 0.04 eV (2.8%), and more held layers by 0.11 eV (7.6%), where the percentages are of those energies' mean size.", "method": "Plane-wave PAW DFT in our DFT code. rev-vdW-DF2 made the structures and vibrations, from starts that learned potentials proposed, and r²SCAN+rVV10, optB88-vdW and RPBE are single points on those structures. optB88-vdW is close kin to rev-vdW-DF2, so their agreement shows little, and RPBE has no dispersion, so it binds large fragments too weakly. A star marks what is adsorbed. Each fragment is alone in its cell on a clean face, where a film that grows is crowded and rough. Energies are electronic, with no zero-point energy unless they say so. The slab is Al84Sc28, with its lowest 56 atoms held, in a cell of 2.03 nm² by 25 Å, with a dipole correction. Its k-mesh is 2×2 shifted for structures and 2×2 shifted for energies, which are extrapolated from a Gaussian smearing of 0.2 eV. Each energy had a search for lower electronic states. rev-vdW-DF2's also tested for a magnet, and the other methods have spin only where it found one. Wavenumbers are with the slab held still, so by the reduced mass the stretch of a bond to one of its atoms is too low, by up to about half where that atom is much the lighter. Reactants and products are each at their lowest found, and apart, from runs that aren't among those timed here. Free molecules and solids were relaxed in rev-vdW-DF2 too, in cells and meshes of their own, and each method has one cutoff for them and the slab. Atoms count as bonded within 1.22 times the sum of their covalent radii plus 0.1 Å, and hollows of different stacking aren't told apart.", "search": "The learned potential PET-MAD began 32 scans, and refined the lowest, which it also tried at 24 other places. Another learned potential climbed from 32 copies of the lowest tops. DFT tried 4 of the lowest paths, and a lower one may exist. Moves between sites and conformers are taken to be faster than the step. One calculator jumped between all these structures, which is the likely cause of any warning on its trajectory's energy.", "known_errors": ["Against 15 barriers of small molecules on Ru, Rh, Ir and NiAl, derived from measurements (three are those of functionals that match molecular beams, one of them RPBE), the mean absolute error was 0.41 eV (46% of the mean size) in rev-vdW-DF2, 0.50 (55%) in r²SCAN+rVV10, 0.35 (39%) in optB88-vdW and 0.16 (18%) in RPBE. On average rev-vdW-DF2 put the 7 from the gas 0.56 eV (77%) too low, the 5 splittings on the surface 0.29 eV (31%) too low and the 3 recombinations 0.28 eV (22%) too high. In rev-vdW-DF2, 29 differences between them of over 0.2 eV (0.87 on average) were 58% off, and 86% had the right sign. So rev-vdW-DF2 missed our pass mark (0.2 eV and 25%, with differences under 50% off and 85% right in sign). RPBE met it. Trends between faces are barely tested. No measured case had a halogen, a precursor or a large ligand, or was on Mo or a silicide.", "In all 26 whole reactions that were checked against tabulated enthalpies (of metal halides, carbonyls and RuO₄), all four methods put the way from the gaseous precursor to the film too far uphill, by a mean 1.6 to 1.9 eV a molecule (47% to 57% of the mean size). Their spread doesn't show this error, and how it's shared among the steps is unknown.", "A random 162 steps were searched again on PET-MAD alone, about three times as hard and from another seed. In rev-vdW-DF2 its top was over 0.1 eV lower (about 14% of a typical barrier) in 24, and that much higher in 11. Only 10 of the lower ones were converged saddles that lead to the products, and those were at most 0.5 eV lower.", "As a test of the program alone, VASP made r²SCAN+rVV10 single points on the same structures for 1099 steps of smaller fragments without spin. Its barriers differed from our DFT code's by a mean 0.004 eV (0.6% of their mean size), and by at most 0.03."], "outcome": "The top is a saddle that was converged on DFT's forces, with a negative curvature along its mode. DFT relaxations from its two sides gave the structures before and after it. Those could stop at 0.05 eV/Å, so either may be a shelf and no true minimum.", "top_above_the_reactants_eV": {"rev-vdW-DF2": 0.22, "r²SCAN+rVV10": 0.23, "optB88-vdW": 0.24, "RPBE": 0.13, "range": "0.11 eV, 54% of their mean size (0.02 eV without RPBE)"}, "top_above_the_free_molecule_eV": {"rev-vdW-DF2": -1.22, "r²SCAN+rVV10": -1.26, "optB88-vdW": -1.29, "RPBE": 0.61, "range": "1.90 eV, 174% of their mean size (0.07 eV without RPBE)", "signs": "differ, but only by RPBE's"}, "reaction_energy_eV": {"rev-vdW-DF2": -0.28, "r²SCAN+rVV10": -0.33, "optB88-vdW": -0.24, "RPBE": -0.15, "range": "0.18 eV, 72% of their mean size (0.09 eV without RPBE)", "signs": "agree"}, "rates": {"about": "By transition-state theory, at kT/h over the highest in free energy of the top and the two sides, with no tunnelling, diffusion or count of equivalent paths. Where two fragments meet, a constant is per site, and is to be multiplied by both coverages. The adsorbate's atoms vibrate harmonically on a rigid slab, with imaginary modes and those under 50 cm⁻¹ raised to that, which understates the entropy of what is loosely bound.", "°C": [200, 300, 400], "forward": {"rev-vdW-DF2_zero_point_change_to_the_top_eV": -0.05, "rev-vdW-DF2_prefactor_over_the_top_at_300_°C_per_s": "1.1e+13", "log10_rate_constant_per_s": {"rev-vdW-DF2": [11.2, 11.5, 11.8], "r²SCAN+rVV10": [11.1, 11.4, 11.7], "optB88-vdW": [10.9, 11.3, 11.6], "RPBE": [12.1, 12.3, 12.4], "range": [1.2, 1.0, 0.8], "range_without_RPBE": [0.3, 0.2, 0.2]}}, "backward": {"rev-vdW-DF2_zero_point_change_to_the_top_eV": 0.03, "rev-vdW-DF2_prefactor_over_the_top_at_300_°C_per_s": "5.7e+12", "log10_rate_constant_per_s": {"rev-vdW-DF2": [7.1, 8.1, 8.8], "r²SCAN+rVV10": [6.6, 7.7, 8.4], "optB88-vdW": [7.3, 8.3, 8.9], "RPBE": [9.5, 10.1, 10.5], "range": [2.9, 2.4, 2.1], "range_without_RPBE": [0.7, 0.6, 0.5]}}, "from_the_gas": {"about": "Of an ideal gas that is trapped at every collision, and then either leaves or takes this step, on 15 sites a nm².", "collisions_per_site_and_s_at_10_Pa": [6200.0, 5600.0, 5200.0], "log10_chance_per_collision": {"rev-vdW-DF2": [0.0, 0.0, 0.0], "r²SCAN+rVV10": [0.0, 0.0, 0.0], "optB88-vdW": [0.0, 0.0, 0.0], "RPBE": [-14.4, -13.2, -12.3], "range": [14.4, 13.2, 12.3], "range_without_RPBE": [0.0, 0.0, 0.0]}}}, "in_rev-vdW-DF2": {"apart": {"Al(Me-amd)(C2H5)2*": "Al to 2 Al and 1 Sc; N to 1 Al; N to 1 Sc", "Al(C2H5)2*": "Al to 2 Al and 1 Sc; C to 1 Sc; H to 1 Sc", "Me-amd*": "N to 1 Al and 1 Sc (×2); C to 1 Al and 1 Sc"}, "along_the_path": {"before": {"eV_against_the_top_on_the_structures_mesh": -0.23, "parting_Al1–N26_Å": 2.08, "bonded": "Al to 2 Al and 1 Sc; N to 1 Al; N to 1 Sc"}, "top": {"eV_against_the_top_on_the_structures_mesh": 0.0, "parting_Al1–N26_Å": 2.91, "bonded": "Al to 3 Al and 1 Sc; N to 1 Al; N to 1 Sc"}, "after": {"eV_against_the_top_on_the_structures_mesh": -0.05, "parting_Al1–N26_Å": 3.78, "bonded": "Al to 3 Al; N to 1 Al; N to 1 Sc"}}, "at_the_top": {"bonds_to_the_slab_Å": {"Al1–Al(s)": [2.75, 2.79, 3.16], "Al1–Sc(s)": [3.41], "N20–Al(s)": [1.97], "N26–Sc(s)": [2.23]}, "own_bonds_Å": {"Al1–C2": 2.02, "C2–C5": 1.53, "Al1–C9": 2.01, "C9–C12": 1.53, "C16–N20": 1.47, "N20–C21": 1.34, "C21–C22": 1.51, "C21–N26": 1.34, "N26–C27": 1.47}, "bader_charge_e": -0.9, "bader_charges_e": {"Al1": 1.47, "C2": -0.61, "C5": -0.01, "C9": -0.62, "C12": 0.03, "C16": 0.32, "N20": -1.36, "C21": 1.01, "C22": 0.01, "N26": -1.23, "C27": 0.3}, "work_function_eV": {"clean": 4.43, "with_it": 3.81}, "d_band_centre_of_the_bonded_atoms_when_clean_eV": 1.96, "largest_move_of_a_slab_atom_Å": 0.27, "wavenumbers_cm-1": "78i 50 54 63 76 92 94 99 104 109 116 129 136 163 174 208 222 231 237 240 263 270 280 300 348 418 504 518 546 555 564 608 625 808 871 900 910 925 946 970 995 1003 1019 1070 1084 1093 1127 1128 1129 1140 1207 1217 1312 1336 1345 1360 1377 1384 1387 1403 1404 1413 1423 1426 1431 1435 1439 1447 1458 1463 1494 2773 2852 2872 2875 2886 2892 2896 2931 2932 2934 2949 2949 2953 2958 2971 2974 2974 3005 3081", "structure_Å": "Al1 0.00 0.00 2.17; C2 -0.92 -1.36 3.34; H3 -1.24 -0.77 4.22; H4 -0.15 -2.06 3.72; C5 -2.11 -2.17 2.81; H6 -2.59 -2.80 3.58; H7 -2.90 -1.51 2.40; H8 -1.77 -2.88 2.03; C9 0.39 1.61 3.31; H10 0.67 1.23 4.31; H11 1.25 2.20 2.95; C12 -0.84 2.52 3.45; H13 -0.68 3.35 4.16; H14 -1.74 1.97 3.77; H15 -1.09 3.00 2.48; C16 1.86 -4.46 2.89; H17 1.26 -4.27 3.79; H18 1.24 -5.09 2.23; H19 2.76 -5.04 3.16; N20 2.19 -3.23 2.17; C21 2.62 -2.17 2.86; C22 2.97 -2.28 4.32; H23 3.96 -1.85 4.50; H24 2.25 -1.72 4.94; H25 2.99 -3.32 4.66; N26 2.74 -0.98 2.24; C27 3.38 0.10 3.00; H28 2.88 0.31 3.96; H29 3.32 1.03 2.41; H30 4.45 -0.10 3.18; Sc(s) 2.66 -0.44 0.08; Al(s) -2.21 0.50 -0.02; Al(s) 0.50 1.49 -0.13; Al(s) -0.06 -1.41 -0.18; Al(s) 2.07 -3.33 0.21"}}, "notes": ["Whatever has over nine atoms other than H is in a wider cell than the rest. Each energy is taken against its own cell's clean slab.", "In RPBE the reactant lies above the free molecule at this structure, so that method's rates here mean little.", "No barrier was sought between the gas and its adsorbed state."], "run_times": ["a search for a fragment's poses with the learned potential PET-MAD (142 atoms): 1,772 s on 16 vCPUs (AMD EPYC).", "a search for a step's saddles with the learned potential PET-MAD (142 atoms): 777 s on 16 vCPUs (Intel Xeon).", "rev-vdW-DF2 search for a saddle and its ends in our DFT code, with the learned potential PET-MAD choosing the steps, 2 runs (142 atoms): 840 to 1,322 s each on 16 vCPUs (AMD EPYC).", "rev-vdW-DF2 relaxation of a slab in our DFT code (112 atoms): 53 s on 16 vCPUs (AMD EPYC).", "rev-vdW-DF2 single point on a slab in our DFT code, with a search for lower electronic states, 3 runs (112 to 142 atoms): 30 to 324 s each on 16 vCPUs (AMD EPYC).", "r²SCAN+rVV10 single point on a slab in our DFT code, with a search for lower electronic states, 2 runs (112 to 142 atoms): 126 to 159 s each on 16 vCPUs (AMD EPYC).", "optB88-vdW single point on a slab in our DFT code, with a search for lower electronic states, 2 runs (112 to 142 atoms): 43 to 54 s each on 16 vCPUs (AMD EPYC).", "RPBE single point on a slab in our DFT code, with a search for lower electronic states, 2 runs (112 to 142 atoms): 31 to 48 s each on 16 vCPUs (AMD EPYC, Intel Xeon).", "searches for saddles and their ends with a learned potential, and not DFT (142 atoms): 34 s on one shared H100.", "rev-vdW-DF2 force constants of an adsorbate by finite differences in our DFT code, 5 runs (142 atoms): 1,013 to 1,342 s each on 16 vCPUs (AMD EPYC)."]}